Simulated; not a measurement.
{"formula": "Na4ZnPd3O8", "space_group": "C2/m", "property": "band gap", "method": {"name": "HSE06, without phonons or spin–orbit coupling, but for the values that name the coupling", "program": "dft", "known_error": "We have no test on such crystals, and in our tests on nine compounds of Pd, Pt or Ir without moments, none an oxide, fluoride or chloride, HSE06 missed the measured gap by 0.3 eV on average, either way."}, "notes": ["Whether the gap is direct is left open, since the calculated cell is nearly 2 copies of a smaller one, whose bands it folds together."], "structure": {"cell": {"a": 11.499, "b": 6.04, "c": 6.139, "beta": 121.18}, "sites": [["Na", "2a", 0, 0, 0], ["Na", "2b", 0, 0.5, 0], ["Na", "4f", 0.25, 0.25, 0.5], ["Zn", "2c", 0, 0, 0.5], ["Pd", "2d", 0, 0.5, 0.5], ["Pd", "4e", 0.25, 0.25, 0], ["O", "4i", 0.2224, 0, 0.1871], ["O", "4i", 0.2535, 0, 0.7826], ["O", "8j", 0.0433, 0.2546, 0.7537]], "relaxed_in": "r²SCAN", "starting_structure": "a calculated one from the Alexandria database"}, "values": {"band_gap_eV": 1.61, "gap_type": null, "least_direct_gap_eV": null, "band_gap_with_spin_orbit_eV": 1.61}, "ground_state": {"method": "r²SCAN", "program": "dft", "energy_above_hull_meV_per_atom": 46, "band_gap_eV": 0.52, "magnetic_order": "none"}, "notes_on_the_results": {"notes": ["Spin–orbit coupling doesn't change the gap in r²SCAN on this structure, and so is taken not to change HSE06's."]}, "run_times": {"this_property": ["HSE06 single point with band energies (16 atoms, 100 k-points, bands at 6 k-points): 40 s on 16 vCPUs (Intel Xeon).", "r²SCAN+SOC single point with band energies (16 atoms, 96 k-points, with a search for the band edges over many further k-points): 40 s on 16 vCPUs (Intel Xeon).", "Together these used 21 vCPU-minutes.", "Of these, the runs added for a study of the band edges with spin–orbit coupling (methods run: r²SCAN+SOC) used 11 vCPU-minutes.", "A calculation may also rest on runs that weren't added for it."]}}